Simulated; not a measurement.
{"formula": "Li3PO4", "space_group": "Pmn2_1", "property": "point defect", "of": {"defect": "C on O's site", "site": ["O", "4b", 0.2082, 0.6865, 0.4026]}, "method": {"name": "r²SCAN supercell at one k-point, searched from several starting structures in PBEsol, relaxed in VASP, given its energies by single points in our DFT code, corrected for its size, and set against HSE06's band edges", "program": "VASP 6.6.1 for the supercells' structures, with our DFT code for their energies, our DFT code for the band edges and the permittivity, and pydefect 0.10.1 for the correction", "known_error": "Twenty-four acceptors' levels were 0.26 eV from measured ones on average, and mostly too deep; formation energies were 0.5 eV off for Schottky and Frenkel pairs, nearly all in halides, and a like calculation of neutral oxygen vacancies was 0.8 eV off. All those tests but the oxygen vacancies' had VASP's energies for the supercells, and not our DFT code's. The cells weren't relaxed again in our DFT code, which would usually change the energies only slightly. A capture's relaxation and emission peak are more sensitive to that."}, "notes": ["The remaining notes are on the crystal's structure and ground state.", "The gap in r²SCAN is typically 20 to 30% too narrow, by our tests."], "caution": "Some of these results are doubtful; see the notes after them.", "values": {"host_band_gap_eV": 8.01, "stable_charges": null, "transition_levels": [{"charges": "+4/+3", "above_valence_band_eV": 0.96, "below_conduction_band_eV": 7.05}, {"charges": "+3/+2", "above_valence_band_eV": null, "below_conduction_band_eV": null}, {"charges": "+2/+1", "above_valence_band_eV": null, "below_conduction_band_eV": null}, {"charges": "+1/0", "above_valence_band_eV": 2.29, "below_conduction_band_eV": 5.73}, {"charges": "0/-1", "above_valence_band_eV": 4.89, "below_conduction_band_eV": 3.12}, {"charges": "-1/-2", "above_valence_band_eV": 6.34, "below_conduction_band_eV": 1.67}], "formation_energy_with_fermi_level_at_valence_band_top_eV": {"+4": null, "+3": -1.65, "+2": null, "+1": 1.89, "0": 4.17, "-1": 9.06, "-2": 15.4}, "formation_energy_with_fermi_level_in_mid_gap_eV": 4.17, "growth_for_these_energies": {"favours_the_defect": "most", "chemical_potentials_from_elements_at_0_K_eV": {"C": 0.0, "O": -4.38}, "in_equilibrium_with": ["elemental C", "solid Li₃P from the Materials Project"]}, "unpaired_electrons": {"+4": 0, "+3": 1, "+2": 0, "+1": 1, "0": 2, "-1": 1, "-2": 0}}, "structure": {"cell": {"a": 6.086, "b": 5.213, "c": 4.83}, "sites": [["Li", "2a", 0, 0.1581, 0], ["Li", "4b", 0.2473, 0.3272, 0.5009], ["P", "2a", 0, 0.8254, 0.509], ["O", "2a", 0, 0.1065, 0.4072], ["O", "2a", 0, 0.8198, 0.8285], ["O", "4b", 0.2082, 0.6865, 0.4026]], "relaxed_in": "r²SCAN", "starting_structure": "a measured one from the Crystallography Open Database"}, "ground_state": {"method": "r²SCAN", "program": "our DFT code", "energy_above_hull_meV_per_atom": 0, "magnetic_order": "none"}, "notes_on_the_results": {"notes": ["Charges from +4 to −2 were calculated, in a supercell of 128 atoms whose images lie 11.4 Å apart. There, at one mean-value k-point, away from Γ, VASP relaxed 27 defect structures with PBEsol, and then, with r²SCAN, the best at each charge that the defect held. A relaxation stops, often at its first step in the second functional, once it is predicted to gain under 4 meV more in the first or 8 meV in the second, and that gain is counted. One that runs out of steps may have up to 50 meV left. The size correction (after Kumagai and Oba) uses a static permittivity of 5.0 to 5.7 by axis. Of three sites it is on the one that is lowest at a charge of −2, by 0.08 and 0.51 eV in PBEsol. Its other charges were started only there, and on another site its levels may differ.", "Aligned by the mean electrostatic potential, HSE06's valence-band top lies 0.87 eV below r²SCAN's, and its conduction-band bottom 0.32 eV above r²SCAN's, whose gap is 6.82 eV with the supercell's settings. Unless it is said below, a deep level stays put while those edges move, so its depth changes by that edge's shift.", "The formation energies and levels are from single points in our DFT code with r²SCAN, at the same k-point, on the structures that VASP relaxed: the perfect cell's and the defect's at charges of +4, +3, +2, +1, 0, −1 and −2. The elements' energies are our DFT code's too, as the chemical potentials are. The structures, the spins, the orbitals that decide which states count and the relaxation that follows a capture are VASP's. So are r²SCAN's own gap and band edges above, and the energy by which the perfect crystal traps a carrier, which therefore compares only roughly with the energies here.", "At a charge of −2, it has 1 P at 1.61 Å and 3 Li at 1.93 to 1.99 Å, where O had 1 P at 1.55 Å and 3 Li at 1.95 to 2.01 Å. At a charge of −1, with one unpaired electron and 66% of the atoms' spin on one C, it has 1 P at 1.66 Å and 3 Li at 2.00 to 2.04 Å, where O had 1 P at 1.55 Å and 3 Li at 1.95 to 2.01 Å. At a charge of 0, with two unpaired electrons and 71% of the atoms' spin on one C, it has 1 P at 1.72 Å and 3 Li at 2.09 to 2.13 Å, where O had 1 P at 1.55 Å and 3 Li at 1.95 to 2.01 Å. At a charge of +1, with one unpaired electron and 69% of the atoms' spin on one C, it has 1 O at 1.50 Å, 1 P at 1.79 Å and 2 Li at 2.06 to 2.15 Å, where O had 1 P at 1.55 Å and 3 Li at 1.95 to 2.01 Å (of which 1 Li is now 2.41 Å away), and lies 0.6 Å off the site, and 2 O atoms have moved 0.9 to 1.1 Å towards the defect's site. At a charge of +3, with one unpaired electron and 65% of the atoms' spin on one C, it has 2 O at 1.39 Å, where O had 1 P at 1.55 Å and 3 Li at 1.95 to 2.01 Å (of which 3 Li are now 2.29 to 3.46 Å away and 1 P is now 1.85 Å away), and lies 1.8 Å off the site, and one Li atom has moved 1.6 Å off its site.", "At a charge of +2 it or the atoms near it can rearrange, but the best such structure that was found misses being stable by 0.21 eV where it comes nearest: it has 1 O at 1.33 Å and 1 Li at 2.18 Å, where O had 1 P at 1.55 Å and 3 Li at 1.95 to 2.01 Å (of which 2 Li are now 2.61 to 2.74 Å away and 1 P is now 1.87 Å away), and lies 0.9 Å off the site, and one Li atom has moved 1.3 Å off its site.", "The closed shell at a charge of +2 came out unstable beside a stable open one, from whose structure it wasn't started. So a lower form or spin of it may have been missed, and its energy and levels aren't settled.", "These numbers aren't settled, and are only for information. With the Fermi level at the valence-band top, the formation energy came out at 0.33 eV at a charge of +2. Counted from the valence-band top, the runs put the level (+3/+1) at 1.77 eV.", "O₂ is taken as no richer than at 1000 K and 1 bar, and all else is at 0 K. With the Fermi level near enough to the valence-band top, or less than 0.31 eV below the conduction-band bottom, its energy may be below zero, and if so it would form until it had pushed the Fermi level back.", "The size correction reaches 4.5 eV, so the energy at a charge of +4 and +3 is less sure. By this method, the last hole at a charge of +4 is bound hardly more deeply, if at all, than one that traps itself in the perfect crystal, which gains 0.95 eV with its self-interaction avoided. So it may belong or pass to the host, and that charge may not be stable. Its structure at a charge of +4 isn't described here, and may differ by bonds that are broken or made. No charge more positive than +4 was calculated, though it may reach one, so a level may be missing, and the formation energy too high. Each charge's spin was chosen at a k-point that splits degenerate levels, and in PBEsol unless another came close there, so a higher one may be the true one. Only the nearest neighbours are listed, so longer bonds may be left out. HSE06 often makes so wide a gap too narrow, by a few tenths of an eV or, in the widest, by over 2 eV, so levels may lie further from one edge or both than is given, and one just inside the true gap may be missed. The edges' error also passes into the formation energies of charged states, and of those with a shallow or localised carrier.", "At one or more charges, the potentials at the distant atoms, on which the correction for the supercell's size is aligned, disagree among themselves. So that correction is unusually uncertain there, and the values that it's likeliest to spoil aren't given.", "With two or more holes, this defect may have a lower structure than the search found, since the atoms around it can then bond or move in more ways than were tried. So the values that this is likeliest to change aren't given, and the others are for the structures that were found."]}, "run_times": {"this_property": ["Our DFT code, r²SCAN single point (16 atoms, 72 k-points): 5 s on 4 vCPUs (AMD EPYC 9R45).", "Our DFT code, HSE06 single point with band energies (16 atoms, 36 k-points, bands at 4 k-points): 35 s on 16 vCPUs (AMD EPYC).", "Our DFT code, r²SCAN single point with band energies (16 atoms, 108 k-points, bands at 4 k-points): 9 s on 4 vCPUs (AMD EPYC).", "Our DFT code, r²SCAN DFPT Γ-point phonons, permittivity and Born charges with their ground state (16 atoms, 72 k-points, further k-points of its own for the field's response): 23 s on 16 vCPUs (AMD EPYC).", "pydefect, finite-size charge corrections, 31 runs: 1 to 4 s each on 4 vCPUs, summing to 72 s.", "Our DFT code, r²SCAN single point, 8 runs (128 atoms, 1 k-point): from 28 s to 4.0 min (spin-polarised) on 4 vCPUs (Intel Xeon), summing to 17 min.", "Its runs, timed or not, include those on the perfect crystal, and any on an element, but not those behind its hull of competing phases."]}}